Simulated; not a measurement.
{"formula": "FrTlO", "space_group": "C2/m", "property": "electric field gradients and quadrupole couplings", "method": {"name": "r²SCAN+rVV10", "program": "dft", "known_error": "In our tests on 74 crystals, 83 quadrupole couplings of various elements lay typically 10% from the measured ones, and within 25% four times in five, though small ones can be far off."}, "notes": ["The gradients are for atoms at rest. Vzz is the tensor's principal value of largest size. A coupling is the size of eQVzz/h, for the isotope's tabulated quadrupole moment Q (Stone, IAEA, INDC(NDS)-0833, 2021).", "Spin–orbit coupling is left out, which can move the gradients at and beside Tl. In our tests it moved some heavy elements' by next to nothing, and Bi's in Bi₂Se₃ by over half.", "We haven't compared a gradient at Fr and Tl with measurement, so the known error doesn't cover it.", "The remaining notes are on the crystal's structure and ground state.", "Nearly all the compounds of Fr from which the hull is built are copies of like elements' compounds, so a missing competing phase is likelier than usual.", "The gap in r²SCAN+rVV10 is typically 20 to 30% too narrow, by our tests."], "caution": "Some of these results are doubtful; see the notes after them.", "values": {"sites": {"Fr": {"Vzz_1e21_V_per_m2": 10.7, "asymmetry": 0.81}, "Tl": {"Vzz_1e21_V_per_m2": -32.8, "asymmetry": 0.34}, "O": {"Vzz_1e21_V_per_m2": -2.39, "asymmetry": 0.43, "Vzz_axis": "at 83° to its shortest bond (to Tl)", "isotope": "17O", "quadrupole_coupling_size_MHz": 1.48, "highest_NQR_line_MHz": 0.429}}}, "structure": {"cell": {"a": 14.253, "b": 3.815, "c": 6.603, "beta": 106.29}, "sites": [["Fr", "4i", 0.1185, 0, 0.3405], ["Tl", "4i", 0.3496, 0, 0.14], ["O", "4i", 0.2471, 0, 0.7976]], "relaxed_in": "r²SCAN+rVV10", "starting_structure": "a guess, made by putting other elements into another crystal's structure, with its cell estimated from like compounds, by learned potentials and a fit to DFT's volumes"}, "ground_state": {"method": "r²SCAN+rVV10", "program": "dft", "energy_above_hull_meV_per_atom": 0, "magnetic_order": "none"}, "notes_on_the_results": {"notes": ["By Löwdin's projections, O's p orbital along the axis of Vzz holds 1.74 electrons, and the two across it 1.65 each on average. These counts move charge from anions to cations, so they compare only between sites with like neighbours, and to about 0.03 electron. In our tests an imbalance of under 0.2 electron followed the gradient poorly.", "Where the asymmetry is near 1, Vzz's sign and axis say little."]}, "run_times": {"this_property": ["r²SCAN+rVV10 single point with electric field gradients (6 atoms, 240 k-points): 32 s on 4 vCPUs (Intel Xeon).", "r²SCAN+rVV10 single point (6 atoms, 240 k-points): 29 s on 4 vCPUs (Intel Xeon).", "Together these used 4.1 vCPU-minutes."]}}